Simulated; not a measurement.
{"material": "amorphous SiO₂/largely crystalline HfO₂ with an oxide layer of B, at 10.9×10¹⁴ cations/cm²", "family": "thinner and thicker dipole layers between amorphous silica and largely crystalline hafnia", "design": {"dopant": "B", "codopant": null, "share": 50, "cations": 12}, "added_cations_1e14_per_cm2": {"B": 10.88}, "method": "Learned potentials made this structure. NEP89 quenched the two films, and PET-MAD relaxed them, and then, with every mass set to 25 u, melted the middle of the stack at 5000 K, held it at 3200 K for 4.5 ps, cooled it to 1400 K in 9 ps and then to 100 K, and relaxed it. r²SCAN at 500 eV (PAW, Γ point, dipole correction) then relaxed it for up to 12 steps, towards 0.12 eV/Å. Atoms tagged 0 stayed where the potentials put them, and those tagged 2 moved as one body. The undoped stacks' and crystalline oxides' values were calculated beforehand in the DFT code, with the same PAW files. A threshold shift is the vacuum step of a blank, which is the same stack with a layer of HfO₂, less this stack's. The blank's layer has as many cations as this one. What HSE06 adds to the blank is taken from a blank with eight. No cell was tested for whether bonds still join the silica to the hafnia.", "check_against_measurements": "At this dose the method failed its check. With La, Al and Y, mean shifts from the blank were 0.37 V off, where predicting no shift gives 0.29, though the three came out in the measured order. From the stack with no layer, which wasn't the check's zero, they were 0.20 V off. The measured values were interpolated or scaled from other doses, and the other elements and quantities are unchecked at this one. No measured shift was compared for B.", "limits": "There is no silicon channel, gate metal or fixed charge, and the layer was put at the interface by hand. The potentials have no explicit long-range electrostatics. PET-MAD's energies favour large dipoles more than r²SCAN's do, so it probably exaggerates differences between layers. The slab's free faces can set its gap. The melt's height is fixed by an assumed volume for each oxide, which the added thickness mostly repeats.", "note": "This is one small glass. Its step scatters from glass to glass by 0.6 to 1.2 V, depending on the layer, so only the mean of many is a prediction. A state's shares are as the DFT code divides it among the atoms, and another division would give other shares.", "zero_of_the_shifts": "The blank only adds HfO₂ to HfO₂, which should shift nothing, yet its vacuum step lies 0.41 ± 0.05 V from that of the stack with no layer, for an unknown cause. So the zero of these shifts is unsure by about that much, and those from the blank were mostly more negative than the measured ones. This layer's mean shift is negative from the blank and positive from the stack with no layer, so the calculation doesn't show which way it moves a threshold.", "threshold_shift_of_all_cells_V": {"mean": -0.184, "standard_error": 0.105, "cells": 127, "mean_from_the_stack_with_no_layer": 0.22}, "r2SCAN": {"vacuum_step_hafnia_less_silica_eV": -2.911, "slab_gap_eV": 3.157, "highest_filled_state_shares": {"O": 0.95, "Si": 0.02, "Hf": 0.0, "B": 0.03}, "lowest_empty_state_shares": {"O": 0.46, "Si": 0.0, "Hf": 0.53, "B": 0.0}, "threshold_shift_V": 1.814, "largest_force_left_eV_per_angstrom": 0.118, "dopants": {"B": {"effective_coordination_number": 3.0, "oxygen_bond_angstrom": 1.372, "share_of_its_oxygens_on_Si": 0.41, "share_of_its_oxygens_on_Hf": 0.41}}, "Si_O_Si_bridges": 42, "oxygens_on_one_Si": 12, "O_O_bonds": 0}, "structure_from_the_learned_potentials": {"cell_angstrom": [10.5, 10.5, 30.0], "elements": "O O Si O Si Si Si O O O O Si O O O O O O O Si O Si O Si O Si Si O O Si O Si O O O O O Si O O Si O Si Si O O Si O O O O Si Si O O O Si O Si O O O O O O O O Si O Si Si O O O O O Hf O O Hf Hf Hf O O Hf O O O O O Hf O O Hf Hf Hf Hf O O O O O Hf O Hf O O O Hf O O O O O O O Hf Hf Hf Hf Hf O Hf Hf O O O O O O Hf O O Hf O O O Hf O O Hf O O O B O B O O O B B O O B O O O B B O B B O B O O B O B O O O O", "tags": "101011100100100101101010100100100100001110111010000001001110011101100010112121111111211222211212121111211221211222221111112121111111211112211111111111111111111111111111111111", "positions_angstrom": [[3.622, 1.331, 10.003], [4.858, 1.587, 7.622], [4.984, 6.902, 9.506], [4.294, 5.002, 6.701], [7.884, 5.025, 12.399], [3.903, 1.49, 11.598], [2.717, 7.668, 14.297], [9.667, 4.363, 6.105], [8.791, 8.791, 8.249], [1.297, 8.303, 14.411], [9.619, 6.216, 7.769], [8.195, 3.984, 6.726], [4.079, 6.174, 10.652], [8.882, 0.385, 5.154], [7.023, 5.058, 6.37], [10.142, 4.079, 10.215], [2.601, 3.229, 5.889], [4.071, 0.034, 12.283], [7.952, 2.513, 10.616], [2.325, 1.642, 5.99], [3.048, 6.689, 13.089], [7.65, 1.052, 6.0], [3.008, 6.886, 15.816], [9.894, 7.629, 8.505], [5.846, 8.671, 12.518], [5.708, 5.776, 6.958], [1.197, 8.036, 6.229], [9.873, 9.633, 13.85], [0.794, 8.129, 7.826], [0.125, 5.529, 6.675], [5.905, 8.113, 10.044], [8.999, 10.402, 8.254], [2.305, 1.253, 7.593], [6.694, 3.97, 12.807], [0.942, 1.291, 5.247], [7.701, 0.554, 7.552], [5.988, 5.991, 8.545], [3.509, 1.893, 8.5], [6.953, 10.498, 10.891], [8.176, 8.243, 11.398], [3.271, 5.552, 11.938], [0.524, 9.231, 5.377], [6.739, 8.902, 11.184], [4.9, 9.668, 13.34], [0.452, 2.845, 12.404], [8.339, 3.732, 8.323], [0.268, 4.274, 11.717], [3.242, 3.494, 8.509], [4.696, 9.592, 7.066], [5.389, 7.23, 6.296], [7.774, 2.646, 5.947], [4.857, 0.524, 6.365], [4.173, 8.086, 6.974], [7.767, 5.078, 10.746], [3.883, 7.493, 8.467], [3.593, 0.827, 5.381], [8.543, 3.864, 9.923], [3.91, 8.818, 14.374], [9.796, 8.139, 11.455], [1.544, 5.079, 7.335], [6.196, 0.616, 5.466], [9.119, 0.805, 12.302], [5.221, 2.395, 11.871], [10.169, 7.354, 10.078], [0.556, 6.672, 5.608], [9.23, 0.5, 9.698], [1.739, 5.028, 11.634], [10.387, 0.167, 5.734], [2.803, 8.039, 6.113], [2.924, 4.26, 7.104], [8.297, 0.963, 10.941], [10.269, 0.291, 7.344], [5.102, 2.742, 21.544], [8.488, 0.868, 22.086], [6.122, 4.496, 23.022], [2.669, 8.021, 20.316], [1.847, 6.242, 23.999], [7.616, 9.772, 20.283], [5.831, 8.032, 18.241], [4.295, 4.598, 18.287], [3.732, 0.982, 17.996], [10.47, 1.834, 17.189], [4.418, 2.803, 17.707], [8.487, 8.011, 22.057], [9.532, 0.994, 23.777], [10.276, 9.518, 20.066], [10.483, 6.654, 19.802], [6.12, 0.996, 23.03], [8.318, 2.744, 24.124], [3.176, 7.994, 23.961], [7.01, 6.248, 22.404], [5.916, 4.874, 19.272], [2.508, 5.911, 18.0], [1.847, 9.74, 24.003], [4.089, 8.007, 22.112], [7.01, 2.745, 22.405], [1.6, 2.707, 20.138], [8.316, 6.238, 24.119], [5.52, 0.384, 18.484], [7.746, 6.251, 20.317], [0.632, 1.119, 20.871], [2.564, 6.154, 22.09], [9.534, 4.494, 23.764], [8.102, 0.19, 15.053], [7.093, 9.781, 18.229], [3.172, 0.992, 23.95], [0.095, 2.736, 23.061], [3.16, 4.434, 20.071], [7.01, 9.746, 22.407], [8.516, 4.586, 22.051], [5.03, 6.273, 21.578], [8.316, 9.74, 24.13], [0.094, 6.241, 23.063], [0.094, 9.74, 23.072], [6.12, 7.996, 23.031], [0.807, 4.489, 24.837], [4.131, 4.468, 22.114], [4.138, 1.017, 22.111], [6.936, 6.273, 18.266], [9.102, 4.358, 20.089], [1.831, 6.13, 20.132], [8.617, 4.946, 18.139], [9.532, 7.994, 23.773], [9.04, 7.956, 20.06], [3.174, 4.496, 23.949], [1.834, 10.167, 18.254], [3.172, 0.996, 20.128], [2.621, 9.802, 22.157], [8.292, 7.963, 18.249], [9.98, 5.684, 16.332], [5.0, 7.886, 16.377], [5.049, 9.729, 21.567], [0.807, 0.994, 24.846], [9.16, 0.964, 20.131], [3.583, 9.238, 17.127], [1.551, 7.961, 17.387], [7.924, 2.713, 20.522], [1.846, 2.741, 23.997], [0.806, 7.988, 24.844], [5.246, 5.927, 17.051], [1.712, 9.903, 20.311], [8.74, 0.611, 18.178], [10.056, 2.657, 19.194], [2.628, 2.761, 22.103], [1.365, 1.87, 12.548], [7.563, 6.264, 13.398], [9.178, 6.619, 15.727], [1.005, 0.634, 12.902], [1.8, 2.23, 18.19], [3.35, 1.09, 15.885], [10.408, 8.183, 14.026], [7.021, 6.563, 14.606], [4.345, 4.495, 12.548], [9.58, 7.712, 15.116], [9.357, 4.641, 16.983], [9.463, 3.373, 16.586], [0.6, 4.419, 20.621], [10.29, 0.326, 15.901], [9.437, 10.367, 14.981], [2.357, 1.82, 15.611], [5.824, 7.113, 14.746], [6.842, 10.226, 15.127], [2.296, 9.102, 17.524], [7.778, 6.349, 15.819], [5.425, 3.644, 12.396], [1.312, 2.511, 15.559], [0.031, 9.556, 11.492], [2.285, 6.856, 17.031], [5.868, 0.095, 14.254], [10.282, 10.482, 12.539], [10.239, 7.422, 12.828], [9.486, 4.795, 12.618], [6.495, 9.414, 16.201], [2.677, 2.218, 12.331]]}, "structure_after_r2SCAN": {"cell_angstrom": [10.5, 10.5, 30.0], "elements": "O O Si O Si Si Si O O O O Si O O O O O O O Si O Si O Si O Si Si O O Si O Si O O O O O Si O O Si O Si Si O O Si O O O O Si Si O O O Si O Si O O O O O O O O Si O Si Si O O O O O Hf O O Hf Hf Hf O O Hf O O O O O Hf O O Hf Hf Hf Hf O O O O O Hf O Hf O O O Hf O O O O O O O Hf Hf Hf Hf Hf O Hf Hf O O O O O O Hf O O Hf O O O Hf O O Hf O O O B O B O O O B B O O B O O O B B O B B O B O O B O B O O O O", "tags": "101011100100100101101010100100100100001110111010000001001110011101100010112121111111211222211212121111211221211222221111112121111111211112211111111111111111111111111111111111", "positions_angstrom": [[3.608, 1.362, 10.024], [4.858, 1.587, 7.622], [5.006, 6.917, 9.484], [4.294, 5.002, 6.701], [8.018, 4.904, 12.385], [3.97, 1.464, 11.601], [2.805, 7.622, 14.216], [9.667, 4.363, 6.105], [8.791, 8.791, 8.249], [1.385, 8.253, 14.36], [9.619, 6.216, 7.769], [8.195, 3.984, 6.726], [4.136, 6.158, 10.627], [8.882, 0.385, 5.154], [7.023, 5.058, 6.37], [10.202, 4.146, 10.085], [2.601, 3.229, 5.889], [4.16, -0.03, 12.205], [8.057, 2.52, 10.638], [2.325, 1.642, 5.99], [3.114, 6.624, 13.033], [7.65, 1.052, 6.0], [3.131, 6.814, 15.713], [9.894, 7.629, 8.505], [5.948, 8.62, 12.496], [5.708, 5.776, 6.958], [1.197, 8.036, 6.229], [9.914, 9.541, 13.789], [0.794, 8.129, 7.826], [0.125, 5.529, 6.675], [5.935, 8.131, 10.013], [8.999, 10.402, 8.254], [2.305, 1.253, 7.593], [6.782, 3.91, 12.808], [0.942, 1.291, 5.247], [7.701, 0.554, 7.552], [5.988, 5.991, 8.545], [3.509, 1.893, 8.5], [7.01, 10.488, 10.888], [8.231, 8.212, 11.378], [3.354, 5.495, 11.885], [0.524, 9.231, 5.377], [6.807, 8.884, 11.143], [4.994, 9.633, 13.272], [0.587, 2.649, 11.959], [8.339, 3.732, 8.323], [0.375, 4.178, 11.566], [3.242, 3.494, 8.509], [4.696, 9.592, 7.066], [5.389, 7.23, 6.296], [7.774, 2.646, 5.947], [4.857, 0.524, 6.365], [4.173, 8.086, 6.974], [7.847, 5.066, 10.757], [3.883, 7.493, 8.467], [3.593, 0.827, 5.381], [8.602, 3.868, 9.895], [4.018, 8.754, 14.301], [9.848, 8.091, 11.426], [1.544, 5.079, 7.335], [6.196, 0.616, 5.466], [9.17, 0.756, 12.301], [5.304, 2.343, 11.864], [10.204, 7.31, 10.059], [0.556, 6.672, 5.608], [9.275, 0.491, 9.694], [1.835, 4.941, 11.588], [10.387, 0.167, 5.734], [2.803, 8.039, 6.113], [2.924, 4.26, 7.104], [8.355, 0.954, 10.937], [10.269, 0.291, 7.344], [5.338, 2.639, 21.36], [8.717, 0.762, 21.908], [6.357, 4.394, 22.833], [2.87, 7.916, 20.141], [2.082, 6.141, 23.81], [7.819, 9.661, 20.112], [6.028, 7.937, 18.097], [4.496, 4.462, 18.102], [3.927, 0.897, 17.782], [10.685, 1.736, 17.027], [4.654, 2.688, 17.466], [8.72, 7.906, 21.877], [9.767, 0.892, 23.588], [10.495, 9.389, 19.948], [10.654, 6.488, 19.656], [6.356, 0.894, 22.84], [8.553, 2.642, 23.934], [3.412, 7.892, 23.771], [7.245, 6.146, 22.215], [6.128, 4.716, 19.065], [2.668, 5.801, 17.867], [2.082, 9.638, 23.813], [4.317, 7.904, 21.923], [7.246, 2.643, 22.215], [1.842, 2.608, 19.965], [8.551, 6.136, 23.93], [5.718, 0.284, 18.277], [7.929, 6.163, 20.139], [0.862, 1.016, 20.692], [2.801, 6.057, 21.911], [9.769, 4.392, 23.575], [8.21, 0.183, 15.019], [7.293, 9.686, 18.048], [3.408, 0.89, 23.761], [0.331, 2.634, 22.871], [3.392, 4.333, 19.907], [7.246, 9.644, 22.218], [8.758, 4.499, 21.862], [5.264, 6.172, 21.395], [8.551, 9.638, 23.94], [0.33, 6.14, 22.874], [0.33, 9.638, 22.883], [6.355, 7.894, 22.842], [1.042, 4.387, 24.647], [4.367, 4.369, 21.925], [4.371, 0.914, 21.921], [7.11, 6.17, 18.083], [9.358, 4.279, 19.904], [2.033, 6.023, 19.957], [8.814, 4.826, 17.975], [9.768, 7.892, 23.583], [9.245, 7.846, 19.868], [3.41, 4.394, 23.759], [1.956, 10.119, 18.081], [3.398, 0.888, 19.937], [2.855, 9.701, 21.976], [8.498, 7.871, 18.074], [10.09, 5.518, 16.099], [5.138, 7.792, 16.249], [5.281, 9.625, 21.386], [1.042, 0.892, 24.657], [9.387, 0.87, 19.962], [3.728, 9.159, 17.016], [1.705, 7.872, 17.309], [8.166, 2.618, 20.357], [2.081, 2.639, 23.808], [1.041, 7.886, 24.655], [5.379, 5.846, 16.924], [1.922, 9.803, 20.138], [8.948, 0.505, 18.039], [10.298, 2.57, 19.032], [2.868, 2.65, 21.922], [1.454, 1.759, 12.456], [7.795, 6.127, 13.428], [9.288, 6.53, 15.643], [1.049, 0.57, 12.909], [2.052, 2.175, 18.015], [3.487, 0.973, 15.679], [10.491, 8.12, 13.975], [7.145, 6.457, 14.561], [4.446, 4.458, 12.494], [9.676, 7.654, 15.09], [9.498, 4.491, 16.798], [9.592, 3.212, 16.432], [0.845, 4.31, 20.48], [10.436, 0.216, 15.8], [9.529, 10.303, 14.904], [2.504, 1.707, 15.382], [5.93, 6.972, 14.627], [6.956, 10.182, 15.017], [2.432, 9.033, 17.388], [7.873, 6.3, 15.818], [5.516, 3.596, 12.372], [1.464, 2.416, 15.385], [0.085, 9.51, 11.454], [2.43, 6.771, 16.926], [5.97, 0.076, 14.171], [10.331, 10.427, 12.498], [10.313, 7.356, 12.786], [9.619, 4.586, 12.57], [6.636, 9.294, 16.038], [2.791, 2.118, 12.484]]}, "run_times": ["melt and quench of 2 cells with the learned potential PET-MAD, 64 runs (174 atoms): 2,327 to 4,877 s each on 4 vCPUs (AMD EPYC, Intel Xeon).", "r²SCAN relaxation, 128 runs (174 atoms): 106 to 581 s each on 16 vCPUs (AMD EPYC, Intel Xeon).", "HSE06 single point, 4 runs (174 atoms): 406 to 969 s each on 16 vCPUs (AMD EPYC, Intel Xeon)."]}